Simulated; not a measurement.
{"formula": "CaMg3SiN4", "space_group": "I4_1/a", "property": "band gap", "method": {"name": "HSE06, without phonons or spin–orbit coupling, but for the values that name the coupling", "program": "dft", "known_error": "In our tests on 150 semiconductors to which it gave 1 to 4 eV, HSE06 missed the measured gap by 0.3 eV on average, and was up to about 1 eV too narrow in ionic ones."}, "notes": ["HSE06's band edges were sought on its k-mesh, at points where the ground state's bands lie at or near their edges, and where its own levels pointed to a narrower gap. So a place that symmetry doesn't fix is usually taken from those bands, and is only rough.", "Coordinates of k are in the reciprocal axes of the conventional cell."], "structure": {"origin_choice": 2, "cell": {"a": 11.376, "c": 13.413}, "sites": [["Ca", "16f", 0.2255, 0.0148, 0.4037], ["Mg", "16f", 0.0067, 0.3841, 0.3221], ["Mg", "16f", 0.0155, 0.0886, 0.0605], ["Mg", "16f", 0.0294, 0.094, 0.5612], ["Si", "16f", 0.0399, 0.0693, 0.8032], ["N", "16f", 0.0398, 0.3992, 0.9137], ["N", "16f", 0.0539, 0.4289, 0.699], ["N", "16f", 0.0877, 0.4226, 0.1843], ["N", "16f", 0.0992, 0.42, 0.4537]], "relaxed_in": "r²SCAN", "starting_structure": "a measured one from the Crystallography Open Database"}, "values": {"band_gap_eV": 3.7, "gap_type": "indirect", "valence_top_at": "near k = (0.75, 0.17, 0.08)", "conduction_bottom_at": "Γ", "least_direct_gap_eV": 3.9, "least_direct_gap_at": "Γ", "band_gap_with_spin_orbit_eV": 3.7}, "ground_state": {"method": "r²SCAN", "program": "dft", "energy_above_hull_meV_per_atom": 0, "band_gap_eV": 3.09, "magnetic_order": "none"}, "notes_on_the_results": {"notes": ["Spin–orbit coupling doesn't change the gap in r²SCAN on this structure, and so is taken not to change HSE06's."]}, "run_times": {"this_property": ["HSE06 single point with band energies (72 atoms, 2×2×2 k-mesh, bands at 2 k-points): 51 s on 32 vCPUs (AMD EPYC).", "r²SCAN+SOC single point with band energies (72 atoms, 16 k-points, with a search for the band edges over many further k-points): 87 s on 16 vCPUs (AMD EPYC).", "Together these used 50 vCPU-minutes.", "Of these, the runs added for a study of the band edges with spin–orbit coupling (methods run: r²SCAN+SOC) used 23 vCPU-minutes.", "A calculation may also rest on runs that weren't added for it."]}}